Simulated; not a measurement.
{"material": "amorphous As₅₀Te₄₂Se₈", "nominal_atomic_percent": {"As": 50.0, "Se": 8.0, "Te": 42.0}, "how_its_cells_were_made": "A learned potential (a NEP) cooled 6 melts of about 100 atoms (starting temperature 1200 K) at 0.7 K/ps, under 0.3 GPa, and another, PET-MAD, annealed them. VASP, in r²SCAN+rVV10 without spin, then relaxed each glass's atoms and volume at 0 K. The melts were cooled under a load, which was chosen to bring six trial glasses near their measured densities. So fast a quench leaves more disorder than a real glass has, and the composition may really crystallise or unmix.", "cell": "Number 6 of 6. One cell's values scatter about the glass's.", "atoms_in_the_cell": {"As": 50, "Se": 8, "Te": 42}, "structure": {"method": "A learned potential's quench, last relaxed in r²SCAN+rVV10 by our DFT code.", "cubic_cell_side_angstrom": 14.55, "positions_angstrom": {"As": [[12.59, 5.31, 9.81], [0.17, 6.59, 9.73], [8.2, 2.74, 6.0], [6.73, 13.51, 1.75], [1.13, 1.97, 12.99], [6.58, 4.55, 3.15], [11.07, 9.47, 2.44], [12.38, 8.68, 10.86], [7.88, 0.88, 2.85], [4.19, 0.95, 9.59], [4.41, 14.22, 1.22], [0.45, 3.37, 0.37], [13.9, 11.03, 7.23], [1.63, 5.88, 13.9], [0.19, 1.6, 8.24], [4.48, 11.92, 8.1], [3.33, 6.59, 2.44], [2.08, 9.36, 0.39], [3.14, 11.41, 11.25], [0.43, 13.07, 6.25], [6.52, 1.21, 4.95], [7.04, 10.11, 5.17], [14.47, 5.08, 3.21], [1.87, 3.1, 9.34], [11.73, 12.22, 7.73], [12.63, 13.77, 6.02], [6.82, 2.65, 1.56], [3.83, 5.28, 0.39], [1.11, 13.85, 8.52], [13.64, 0.54, 12.52], [12.85, 11.07, 3.13], [6.77, 8.44, 7.03], [7.09, 11.37, 12.62], [13.57, 2.98, 4.38], [11.56, 6.68, 4.71], [11.94, 1.38, 6.98], [7.66, 1.89, 10.49], [5.07, 10.94, 2.3], [12.76, 13.43, 9.63], [4.79, 7.33, 13.86], [4.44, 2.14, 0.97], [12.85, 9.86, 5.35], [6.36, 6.02, 12.44], [13.98, 6.56, 5.12], [12.84, 13.93, 0.0], [12.71, 7.52, 8.67], [4.7, 14.18, 12.84], [1.16, 7.31, 1.4], [11.43, 0.96, 9.42], [5.34, 12.2, 4.48]], "Se": [[3.42, 14.33, 7.58], [2.26, 4.81, 3.74], [8.76, 4.21, 4.11], [0.8, 3.77, 11.4], [0.22, 8.76, 4.4], [6.27, 6.4, 5.88], [5.12, 3.08, 4.38], [2.85, 7.36, 12.4]], "Te": [[0.8, 5.01, 7.75], [9.36, 3.97, 10.4], [9.36, 8.02, 7.3], [11.14, 5.93, 2.2], [8.03, 5.94, 14.48], [9.61, 10.32, 5.42], [2.23, 13.76, 11.96], [9.08, 14.47, 9.45], [9.96, 11.35, 0.91], [12.46, 8.0, 0.7], [3.61, 14.19, 3.71], [7.73, 7.86, 11.14], [0.6, 13.43, 1.16], [3.78, 6.02, 6.71], [6.47, 8.82, 2.92], [11.69, 0.99, 1.74], [4.32, 8.92, 9.7], [14.4, 10.55, 14.19], [10.36, 10.22, 10.16], [5.95, 2.65, 8.59], [4.22, 6.14, 9.4], [1.15, 2.1, 5.85], [7.87, 5.81, 8.97], [0.73, 10.27, 11.24], [11.84, 2.36, 12.12], [6.89, 12.32, 7.48], [8.23, 9.37, 13.84], [12.34, 3.47, 0.14], [7.82, 13.66, 13.9], [11.75, 4.32, 5.88], [1.83, 9.47, 8.57], [9.77, 0.68, 5.7], [4.61, 10.94, 13.46], [11.55, 12.23, 11.67], [2.48, 10.51, 2.67], [11.65, 6.41, 12.04], [10.94, 12.95, 3.14], [4.75, 2.28, 12.93], [3.56, 10.82, 5.91], [8.52, 3.24, 14.23], [1.04, 1.51, 2.17], [5.91, 13.66, 10.48]]}}, "density": {"method": "The volume that VASP's r²SCAN+rVV10 gave after the learned potential's quench.", "known_error": "It was about 4% under the measured density in 32 chalcogenide glasses and films.", "g_per_cm3": 5.25}, "thermal_conductivity": {"method": "Calculated by the harmonic theory of Allen and Feldman, in r²SCAN+rVV10 without spin, by our plane-wave PAW DFT code. That relaxed the cell's atoms again at its volume, to 0.003 eV/Å, and found its force constants by perturbation theory, at 300 eV and Γ. They were interpolated to 4×4×4 wavevectors, with the long-ranged forces of the Born charges. A mode's diffusivity sums its couplings to the others by the heat flux, and we gave that sum's delta function a Gaussian's standard deviation of 0.32 meV, which is four spacings of the lower half of the modes. The modes have Bose–Einstein statistics, and the structure is frozen at every temperature. Anharmonicity, the long free paths of sound waves, any electrons' heat and a film's interfaces are left out.", "known_error": "It usually reads low, and it failed its check on changes. For about 35 chalcogenide glasses and films at room temperature, it gave a median of about 0.75 of the measured value, and 0.6 to 1.15 for eight in ten. Most bulk selenides read about 0.7, as did Ge₂Sb₂Te₅, the best-measured film, while one laboratory's films and two Te-rich glasses mostly read high. It followed the changes among bulk Ge–Ga–Se glasses, but among like tellurides it did worse than assuming none. Other temperatures are unchecked, and many such glasses soften or crystallise below 600 K.", "cautions": ["Some of these results are doubtful; see the notes after them."], "at_300_k_w_per_m_k": 0.14, "along_x_y_and_z_at_300_k_w_per_m_k": [0.131, 0.149, 0.141], "by_temperature_w_per_m_k": {"100 K": 0.131, "150 K": 0.137, "200 K": 0.139, "250 K": 0.14, "300 K": 0.14, "400 K": 0.141, "500 K": 0.141, "600 K": 0.142}, "notes_on_the_results": {"cautions": ["In this cell, some interpolated modes away from Γ are imaginary, and are left out."]}}, "dielectric_response": {"method": "Perturbation theory in r²SCAN+rVV10 by our DFT code, on one shifted k-point, with the ions' part from the harmonic modes at Γ. One soft mode can dominate that part in a cell.", "known_error": "These weren't checked against measurements, and defect levels in a quenched cell's gap can inflate them. In 99 chalcogenide cells the electronic constant was a median 6% above that of a method in VASP, and the static one 9%. In this cell, the program warned that the k-points may be too few for this response.", "electronic_dielectric_constant": 16.7, "static_dielectric_constant": 33.1, "mean_born_charges_e": {"As": 0.77, "Se": -1.48, "Te": -0.63}}, "run_times": ["r²SCAN+rVV10 relaxation, perturbation theory with a field and Allen–Feldman sums in our DFT code (100 atoms): 1,306 s on 16 vCPUs (AMD EPYC)."]}